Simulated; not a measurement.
{"material": "amorphous Zr₅₀Ti₃₀Pb₂₀ oxide", "nominal_atomic_percent": {"O": 64.29, "Pb": 7.14, "Ti": 10.71, "Zr": 17.86}, "how_its_cells_were_made": "The learned potential PET-MAD-S 1.6 cooled 6 melts of about 101 atoms (starting temperature 3700 to 4400 K) at 80 to 96 K/ps, with its pressure corrected to DFT's, to 45% of their starting temperature, and then to 300 K in a few ps. VASP, in r²SCAN+rVV10 without spin, then relaxed each glass's atoms and volume at 0 K. Springs kept the hot anions from pairing. So fast a quench leaves more disorder than a real glass has, and the composition may really crystallise or unmix.", "cell": "Number 3 of 6. One cell's values scatter about the glass's.", "atoms_in_the_cell": {"O": 63, "Pb": 7, "Ti": 10, "Zr": 18}, "structure": {"method": "A learned potential's quench, last relaxed in r²SCAN+rVV10 by our DFT code.", "cubic_cell_side_angstrom": 11.094, "positions_angstrom": {"O": [[6.93, 11.03, 0.99], [8.91, 5.6, 2.15], [7.49, 1.02, 6.43], [6.6, 2.01, 9.18], [1.43, 3.01, 0.47], [0.82, 8.24, 0.08], [10.32, 9.42, 2.91], [1.94, 1.24, 7.17], [4.89, 2.44, 0.28], [9.44, 9.61, 0.39], [8.86, 4.01, 8.64], [10.65, 3.05, 2.34], [7.98, 6.65, 6.01], [2.86, 6.08, 1.03], [5.7, 8.77, 7.71], [1.99, 8.81, 2.23], [6.52, 8.11, 10.71], [7.11, 6.3, 8.45], [3.36, 9.91, 6.9], [4.88, 4.55, 9.48], [7.43, 5.0, 10.99], [7.71, 0.98, 3.13], [10.68, 5.52, 4.37], [9.1, 1.52, 10.29], [0.32, 0.21, 10.75], [2.01, 10.01, 9.06], [10.06, 1.37, 4.71], [0.38, 2.34, 9.25], [8.06, 10.02, 4.4], [0.54, 7.83, 6.03], [5.66, 5.98, 1.26], [4.68, 8.92, 2.23], [3.11, 2.52, 5.27], [10.25, 6.01, 7.77], [4.43, 0.36, 1.7], [8.0, 10.28, 8.59], [10.08, 4.01, 10.91], [3.24, 3.41, 2.3], [7.64, 2.84, 1.16], [5.17, 10.49, 9.59], [3.56, 9.06, 11.0], [10.79, 10.92, 8.23], [4.76, 1.29, 7.54], [3.22, 3.49, 8.01], [2.34, 5.17, 6.26], [5.71, 3.74, 2.54], [8.56, 4.2, 6.13], [4.15, 7.04, 9.57], [5.75, 7.92, 5.0], [5.47, 1.47, 4.12], [4.87, 6.16, 6.87], [5.6, 10.59, 5.83], [1.5, 5.44, 9.18], [4.18, 5.94, 3.5], [6.9, 5.76, 3.55], [0.31, 3.76, 6.91], [7.42, 8.41, 2.13], [2.55, 7.56, 7.77], [2.91, 1.4, 9.95], [9.93, 0.68, 1.85], [8.25, 3.52, 3.6], [3.05, 10.54, 4.27], [1.87, 0.26, 1.79]], "Pb": [[10.27, 9.93, 5.13], [9.54, 2.08, 6.87], [5.06, 3.83, 4.82], [8.7, 7.38, 0.43], [3.0, 8.11, 5.53], [0.14, 5.09, 1.84], [0.48, 8.34, 8.39]], "Ti": [[1.35, 0.64, 8.91], [6.89, 0.37, 4.89], [2.46, 7.83, 0.71], [8.49, 5.49, 7.49], [9.39, 2.06, 3.22], [6.2, 7.32, 6.7], [4.07, 5.0, 2.0], [7.28, 4.64, 1.83], [3.25, 10.24, 2.57], [2.09, 3.1, 6.66]], "Zr": [[6.03, 1.72, 2.04], [6.28, 10.92, 7.84], [5.9, 6.21, 10.17], [3.32, 5.61, 8.26], [8.64, 5.32, 4.41], [9.48, 10.77, 9.74], [8.42, 10.24, 2.32], [0.34, 9.95, 1.3], [5.57, 9.7, 0.38], [3.78, 9.01, 8.79], [2.97, 1.89, 0.92], [3.72, 0.54, 5.92], [5.8, 7.4, 3.11], [11.01, 4.26, 9.09], [4.59, 2.45, 9.28], [7.88, 3.12, 10.2], [0.46, 5.82, 6.1], [10.78, 2.12, 0.42]]}}, "density": {"method": "The volume that VASP's r²SCAN+rVV10 gave after the learned potential's quench.", "known_error": "It was 4% from the measured density (root mean square) in 45 oxide glasses and dense films.", "g_per_cm3": 5.57}, "thermal_conductivity": {"method": "Calculated by the harmonic theory of Allen and Feldman, in r²SCAN+rVV10 without spin, by our plane-wave PAW DFT code. That relaxed the cell's atoms again at its volume, to 0.003 eV/Å, and found its force constants by perturbation theory, at 500 eV and Γ. They were interpolated to 4×4×4 wavevectors, with the long-ranged forces of the Born charges. A mode's diffusivity sums its couplings to the others by the heat flux, and we gave that sum's delta function a Gaussian's standard deviation of 1.1 meV, which is four spacings of the lower half of the modes. The modes have Bose–Einstein statistics, and the structure is frozen at every temperature. Anharmonicity, the long free paths of sound waves, any electrons' heat and a film's interfaces are left out.", "known_error": "It usually reads low, and it failed its check on films. For about 55 bulk oxide glasses at room temperature, it gave a median 0.8 of the measured value, and 0.65 to 1.1 for eight in ten. About a quarter of those were measured as diffusivities, which we multiplied by our own heat capacities. For 19 oxide and nitride films the median was 0.8 too, but that range was 0.5 to 1.6, and it predicted the changes between one laboratory's films no better than assuming none. In–Zn and In–Ga–Zn oxides read 0.45 to 0.75, and no oxide of Hf or Zr could be checked. Other temperatures are nearly unchecked, and the cold values can be much lower still, as Si₃N₄'s was at 100 K.", "at_300_k_w_per_m_k": 0.765, "along_x_y_and_z_at_300_k_w_per_m_k": [0.778, 0.784, 0.734], "by_temperature_w_per_m_k": {"100 K": 0.358, "150 K": 0.512, "200 K": 0.626, "250 K": 0.707, "300 K": 0.765, "400 K": 0.838, "500 K": 0.878, "600 K": 0.902}}, "dielectric_response": {"method": "Perturbation theory in r²SCAN+rVV10 by our DFT code, on a shifted 2×2×2 mesh, with the ions' part from the harmonic modes at Γ. One soft mode can dominate that part in a cell.", "known_error": "These weren't themselves checked against measurements. In 356 oxide cells both constants were a median 2% above those of a method in VASP, whose static constant erred by about 25% against measured oxides. That one was 1.6 to 1.8 times too high for five of nine films with much La or Zr, and only 0.4 to 0.6 of the four highest measured constants, those of Nb₂O₅, SrTa₂O₆, LaLuO₃ and a bismuth borate.", "electronic_dielectric_constant": 4.73, "static_dielectric_constant": 26.4, "mean_born_charges_e": {"O": -2.58, "Pb": 3.2, "Ti": 4.61, "Zr": 5.23}}, "run_times": ["r²SCAN+rVV10 relaxation, perturbation theory with a field and Allen–Feldman sums in our DFT code (98 atoms): 587 s on 16 vCPUs (AMD EPYC)."]}